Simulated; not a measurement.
{"formula": "Fe3Co", "space_group": "Fm-3m", "property": "shifts of the vibrations at Γ with pressure", "method": {"name": "harmonic modes at Γ, from force constants by displacements in r²SCAN, in cells with 2% less and more volume, with the shape and atoms relaxed, in the same magnetic order", "program": "The DFT code, with our own scripts for the modes and their slopes", "known_error": "In our only test on a metal, Sb, the slope was nearly twice the measured one, while in 14 insulators without moments, half of 62 measured slopes, all under 10 cm⁻¹ per GPa, were met within 0.4."}, "notes": ["A Grüneisen parameter is −d ln ν/d ln V, and a slope is that times the frequency over the bulk modulus, both at zero pressure and 0 K.", "In our tests, two codes' Grüneisen parameters differed by up to 0.15 for lines above 170 cm⁻¹, and mostly by up to 0.4 for those from 90 to 150, and none under 90 was compared.", "The k-points can move a metal's low modes far: in our tests a denser mesh raised one by half in one metal, and made a large imaginary one real in another.", "The remaining notes are on the crystal's structure and ground state.", "r²SCAN puts the magnetic metals Cr, Fe and Co too low in energy beside many of their compounds, so one that has been made can seem unstable, most of all where that element is among its competing phases.", "r²SCAN can give a metal moments that are too large, or that the real one lacks, and can choose the wrong order."], "caution": "Some of these results are doubtful; see the notes after them.", "structure": {"cell": {"a": 5.676}, "sites": [["Fe", "4a", 0, 0, 0], ["Fe", "8c", 0.25, 0.25, 0.25], ["Co", "4b", 0.5, 0.5, 0.5]], "relaxed_in": "r²SCAN", "starting_structure": "an ordered model of a disordered alloy, made by putting other elements into a structure from the Materials Project or the Crystallography Open Database and relaxing it with the learned potential PET-OMat"}, "values": {"highest_mode_slope_cm-1_per_GPa": 2.4, "highest_mode_gruneisen_parameter": 1.54, "least_gruneisen_parameter_of_modes_from_50_cm-1": 1.54, "modes": [{"frequency_cm-1": 252, "symmetry": "T1u", "allowed_in": "infrared", "gruneisen_parameter": 1.96, "slope_cm-1_per_GPa": 2.5, "kinetic_energy_and_motion": "Co 63%, Fe 37%"}, {"frequency_cm-1": 254, "symmetry": "T2g", "allowed_in": "Raman", "gruneisen_parameter": 1.86, "slope_cm-1_per_GPa": 2.4, "kinetic_energy_and_motion": "Fe 100%"}, {"frequency_cm-1": 311, "symmetry": "T1u", "allowed_in": "infrared", "gruneisen_parameter": 1.54, "slope_cm-1_per_GPa": 2.4, "kinetic_energy_and_motion": "Fe 89%"}], "bulk_modulus_GPa": 199}, "ground_state": {"method": "r²SCAN", "program": "dft", "energy_above_hull_meV_per_atom": 17, "magnetic_order": "ferromagnetic"}, "notes_on_the_results": {"notes": ["If it's really a metal, free electrons largely hide the infrared lines.", "A separate calculation of its harmonic spectrum, by frozen waves, found no imaginary mode at its own wavevectors.", "The remaining notes are on the crystal's structure and ground state.", "Another structure of this formula, one from the Materials Project in space group P4/mmm, lies 11 meV per atom below the crystal."]}, "run_times": {"this_property": ["r²SCAN relaxation in a fixed cell, 3 runs (4 atoms, 17×17×17 k-mesh, spin-polarised, 1 step): 5 to 6 s each on 16 vCPUs (AMD EPYC), summing to 17 s.", "r²SCAN finite-difference Γ-point phonons with their ground state, 3 runs (4 atoms, 16×16×16 k-mesh, spin-polarised): 77 to 84 s each on 16 vCPUs (AMD EPYC), summing to 4.0 min.", "Together these used 69 vCPU-minutes."]}}